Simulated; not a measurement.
{"step": "Al(acac)I* → Al(acac)* + I*", "abbreviations": {"acac": "acetylacetonate, C5H7O2"}, "face": "η₂-CuAl(001)", "about": "Part of a network of reactions for the thermal atomic layer deposition of CuAl on itself. The slab was cut from the crystal at rev-vdW-DF2's lattice (a = 12.064, b = 4.085, c = 6.914 Å), and is 11.3 Å thick, with its lowest 70% of atoms held and Al and Cu outermost. That cell is monoclinic, with β = 124.9°. In rev-vdW-DF2 it had the lowest surface energy of 43 endings of 6 low-index faces that aren't polar, each in its smallest cell, at chemical potentials midway between those of the film's equilibria with its two neighbouring solids. In rev-vdW-DF2's tests of this slab with Cl, CO and an adatom, a finer k-mesh than the energies' moved an energy of adsorption by up to 0.02 eV (1.6%), a wider cell (where the site was the same) by 0.01 eV (1.1%), and more held layers by 0.05 eV (3.6%), where the percentages are of those energies' mean size. The film is taken to be this form of the crystal, though it may grow in another, or be amorphous.", "method": "Plane-wave PAW DFT in our DFT code. rev-vdW-DF2 made the structures and vibrations, from starts that learned potentials proposed, and r²SCAN+rVV10, optB88-vdW and RPBE are single points on those structures. optB88-vdW is close kin to rev-vdW-DF2, so their agreement shows little, and RPBE has no dispersion, so it binds large fragments too weakly. A star marks what is adsorbed. Each fragment is alone in its cell on a clean face, where a film that grows is crowded and rough. Energies are electronic, with no zero-point energy unless they say so. The slab is Al60Cu55, with its lowest 80 atoms held, in a cell of 1.23 nm² by 27.5 Å, with a dipole correction. Its k-mesh is 2×2 shifted for structures and 3×3 shifted for energies, which are extrapolated from a Gaussian smearing of 0.2 eV. Each energy had a search for lower electronic states. rev-vdW-DF2's also tested for a magnet, and the other methods have spin only where it found one. Wavenumbers are with the slab held still, so by the reduced mass the stretch of a bond to one of its atoms is too low, by up to about half where that atom is much the lighter. Reactants and products are each at their lowest found, and apart, from runs that aren't among those timed here. Atoms count as bonded within 1.22 times the sum of their covalent radii plus 0.1 Å, and hollows of different stacking aren't told apart.", "search": "The learned potential PET-MAD began 18 scans and 40 guesses with the bonds half made, and refined the lowest, which it also tried at 24 other places. Another learned potential climbed from 32 copies of the lowest tops. DFT tried 2 of the lowest paths, and a lower one may exist. Moves between sites and conformers are taken to be faster than the step. One calculator jumped between all these structures, which is the likely cause of any warning on its trajectory's energy.", "known_errors": ["Against 15 barriers of small molecules on Ru, Rh, Ir and NiAl, derived from measurements (three are those of functionals that match molecular beams, one of them RPBE), the mean absolute error was 0.41 eV (46% of the mean size) in rev-vdW-DF2, 0.50 (55%) in r²SCAN+rVV10, 0.35 (39%) in optB88-vdW and 0.16 (18%) in RPBE. On average rev-vdW-DF2 put the 7 from the gas 0.56 eV (77%) too low, the 5 splittings on the surface 0.29 eV (31%) too low and the 3 recombinations 0.28 eV (22%) too high. In rev-vdW-DF2, 29 differences between them of over 0.2 eV (0.87 on average) were 58% off, and 86% had the right sign. So rev-vdW-DF2 missed our pass mark (0.2 eV and 25%, with differences under 50% off and 85% right in sign). RPBE met it. Trends between faces are barely tested. No measured case had a halogen, a precursor or a large ligand, or was on Mo or a silicide.", "In all 26 whole reactions that were checked against tabulated enthalpies (of metal halides, carbonyls and RuO₄), all four methods put the way from the gaseous precursor to the film too far uphill, by a mean 1.6 to 1.9 eV a molecule (47% to 57% of the mean size). Their spread doesn't show this error, and how it's shared among the steps is unknown.", "A random 162 steps were searched again on PET-MAD alone, about three times as hard and from another seed. In rev-vdW-DF2 its top was over 0.1 eV lower (about 14% of a typical barrier) in 24, and that much higher in 11. Only 10 of the lower ones were converged saddles that lead to the products, and those were at most 0.5 eV lower.", "As a test of the program alone, VASP made r²SCAN+rVV10 single points on the same structures for 1099 steps of smaller fragments without spin. Its barriers differed from our DFT code's by a mean 0.004 eV (0.6% of their mean size), and by at most 0.03."], "outcome": "The top is a saddle that was converged on DFT's forces, with a negative curvature along its mode. DFT relaxations from its two sides gave the structures before and after it. Those could stop at 0.05 eV/Å, so either may be a shelf and no true minimum.", "top_above_the_reactants_eV": {"rev-vdW-DF2": 0.41, "r²SCAN+rVV10": 0.58, "optB88-vdW": 0.43, "RPBE": 0.66, "range": "0.25 eV, 48% of their mean size (0.17 eV without RPBE)"}, "reaction_energy_eV": {"rev-vdW-DF2": 0.35, "r²SCAN+rVV10": 0.6, "optB88-vdW": 0.36, "RPBE": 0.53, "range": "0.25 eV, 54% of their mean size (0.25 eV without RPBE)", "signs": "agree"}, "rates": {"about": "By transition-state theory, at kT/h over the highest in free energy of the top and the two sides, with no tunnelling, diffusion or count of equivalent paths. Where two fragments meet, a constant is per site, and is to be multiplied by both coverages. The adsorbate's atoms vibrate harmonically on a rigid slab, with imaginary modes and those under 50 cm⁻¹ raised to that, which understates the entropy of what is loosely bound.", "°C": [200, 300, 400], "forward": {"rev-vdW-DF2_zero_point_change_to_the_top_eV": -0.02, "rev-vdW-DF2_prefactor_over_the_top_at_300_°C_per_s": "2.3e+12", "log10_rate_constant_per_s": {"rev-vdW-DF2": [8.2, 9.0, 9.5], "r²SCAN+rVV10": [6.4, 7.4, 8.2], "optB88-vdW": [8.0, 8.8, 9.3], "RPBE": [5.6, 6.8, 7.6], "range": [2.6, 2.2, 1.9], "range_without_RPBE": [1.8, 1.6, 1.3]}}, "backward": {"rev-vdW-DF2_zero_point_change_to_the_top_eV": 0.0, "rev-vdW-DF2_prefactor_over_the_top_at_300_°C_per_s": "1.0e+12", "log10_rate_constant_per_s": {"rev-vdW-DF2": [11.4, 11.5, 11.6], "r²SCAN+rVV10": [12.2, 12.1, 12.1], "optB88-vdW": [11.2, 11.4, 11.5], "RPBE": [10.6, 10.8, 11.0], "range": [1.6, 1.3, 1.1], "range_without_RPBE": [1.0, 0.7, 0.6]}}}, "in_rev-vdW-DF2": {"apart": {"Al(acac)I*": "Al to 2 Al and 1 Cu; O to 1 Al (×2); C to 1 Al", "Al(acac)*": "Al to 1 Al and 1 Cu; O to 1 Al (×2); C to 1 Al", "I*": "I to 2 Al"}, "along_the_path": {"before": {"eV_against_the_top_on_the_structures_mesh": -0.28, "parting_Al1–I16_Å": 2.53, "bonded": "Al to 1 Al and 1 Cu; O to 1 Al (×2); C to 1 Al"}, "top": {"eV_against_the_top_on_the_structures_mesh": 0.0, "parting_Al1–I16_Å": 3.22, "bonded": "Al to 3 Al and 2 Cu; O to 1 Al (×2); C to 1 Al; I to 1 Al"}, "after": {"eV_against_the_top_on_the_structures_mesh": -0.07, "parting_Al1–I16_Å": 3.83, "bonded": "Al to 3 Al and 1 Cu; O to 1 Al (×2); C to 1 Al; I to 2 Al"}}, "at_the_top": {"bonds_to_the_slab_Å": {"Al1–Cu(s)": [2.48, 2.98], "Al1–Al(s)": [2.68, 3.03, 3.09], "O7–Al(s)": [1.89], "C10–Al(s)": [2.16], "O15–Al(s)": [1.87], "I16–Al(s)": [2.73]}, "own_bonds_Å": {"C2–C6": 1.49, "Al1–O7": 1.87, "C6–O7": 1.42, "C6–C8": 1.35, "C8–C10": 1.48, "C10–C11": 1.52, "Al1–O15": 1.88, "C10–O15": 1.49, "Al1–I16": 3.22}, "bader_charge_e": -1.72, "bader_charges_e": {"Al1": 1.5, "C2": 0.04, "C6": 0.36, "O7": -1.47, "C8": -0.04, "C10": -0.1, "C11": 0.03, "O15": -1.44, "I16": -0.68}, "work_function_eV": {"clean": 4.09, "with_it": 3.97}, "d_band_centre_of_the_bonded_atoms_when_clean_eV": -3.68, "largest_move_of_a_slab_atom_Å": 0.45, "wavenumbers_cm-1": "20i 43 90 93 100 114 145 177 189 197 232 243 254 285 339 355 375 408 472 504 558 565 687 752 821 848 920 990 1009 1019 1049 1135 1165 1273 1347 1364 1408 1413 1429 1435 1630 2904 2918 2961 2964 2993 3034 3064", "structure_Å": "Al1 0.00 0.00 1.75; C2 -1.76 -3.14 3.51; H3 -0.86 -3.08 4.15; H4 -1.63 -4.02 2.86; H5 -2.64 -3.29 4.14; C6 -1.90 -1.90 2.70; O7 -0.79 -1.69 1.83; C8 -2.91 -1.00 2.76; H9 -3.72 -1.25 3.44; C10 -3.06 0.27 2.03; C11 -3.68 1.36 2.89; H12 -3.07 1.57 3.78; H13 -4.69 1.05 3.22; H14 -3.78 2.30 2.32; O15 -1.71 0.77 1.63; I16 2.47 -1.88 2.62; Cu(s) 0.16 -0.39 -1.20; Al(s) -1.35 1.42 -0.09; Al(s) 2.39 -0.83 0.09; Cu(s) 1.22 1.44 0.14; Al(s) -1.02 -2.40 0.09; Al(s) -4.28 -0.18 0.31"}}, "run_times": ["a search for a fragment's poses with the learned potential PET-MAD (131 atoms): 1,384 s on 16 vCPUs (AMD EPYC).", "a search for a step's saddles with the learned potential PET-MAD (131 atoms): 1,990 s on 16 vCPUs (Intel Xeon).", "rev-vdW-DF2 search for a saddle and its ends in our DFT code, with the learned potential PET-MAD choosing the steps (131 atoms): 843 s on 16 vCPUs (AMD EPYC).", "rev-vdW-DF2 relaxation of a slab in our DFT code (115 atoms): 109 s on 16 vCPUs (Intel Xeon).", "rev-vdW-DF2 single point on a slab in our DFT code, with a search for lower electronic states, 3 runs (115 to 131 atoms): 61 to 1,079 s each on 16 vCPUs (Intel Xeon).", "r²SCAN+rVV10 single point on a slab in our DFT code, with a search for lower electronic states, 2 runs (115 to 131 atoms): 171 to 227 s each on 16 vCPUs (AMD EPYC).", "optB88-vdW single point on a slab in our DFT code, with a search for lower electronic states, 2 runs (115 to 131 atoms): 93 to 266 s each on 16 vCPUs (AMD EPYC, Intel Xeon).", "RPBE single point on a slab in our DFT code, with a search for lower electronic states, 2 runs (115 to 131 atoms): 43 to 202 s each on 16 vCPUs (AMD EPYC, Intel Xeon).", "searches for saddles and their ends with a learned potential, and not DFT (131 atoms): 50 s on one shared H100.", "rev-vdW-DF2 force constants of an adsorbate by finite differences in our DFT code, 3 runs (131 atoms): 615 to 762 s each on 16 vCPUs (AMD EPYC)."]}